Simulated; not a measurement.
{"formula": "SbAsO3", "space_group": "P2_1/c", "property": "point defect", "of": {"defect": "Se on As's site"}, "method": {"name": "HSE06 supercell at one k-point, with the atoms held where r²SCAN+rVV10 left them after a search in PBEsol, and corrected for its size", "program": "VASP 6.6.1, with our DFT code for the band gap and the permittivities, and pydefect 0.10.1 for the correction", "known_error": "Twenty donors' levels were 0.13 eV from measured ones on average, but the eight deeper than 0.1 eV were 0.3 off and the worst 1.2."}, "notes": ["Charges from +1 to −3 were calculated, in a supercell of 80 atoms whose images lie 10.2 Å apart. There, at one mean-value k-point, away from Γ, VASP relaxed 16 defect structures with PBEsol, and then, with r²SCAN+rVV10, the best at each charge that the defect held. A relaxation stops, often at its first step in the second functional, once it is predicted to gain under 4 meV more in the first or 8 meV in the second, and that gain is counted. One that runs out of steps may have up to 50 meV left. The size correction (after Kumagai and Oba) uses a static permittivity of 7.3 to 11.3 by axis.", "Only the nearest neighbours are listed, so longer bonds may be left out.", "The remaining notes are on the crystal's structure and ground state.", "The gap in r²SCAN+rVV10 is typically 20 to 30% too narrow, by our tests."], "caution": "Some of these results are doubtful; see the notes after them.", "values": {"host_band_gap_eV": 4.5, "stable_charges": [1, -1, -3], "transition_levels": [{"charges": "+1/-1", "above_valence_band_eV": 2.69, "below_conduction_band_eV": 1.81}, {"charges": "-1/-3", "above_valence_band_eV": 3.53, "below_conduction_band_eV": 0.97}]}, "structure": {"cell": {"a": 4.553, "b": 13, "c": 6.735, "beta": 127.26}, "sites": [["Sb", "4e", 0.1846, 0.1444, 0.1772], ["As", "4e", 0.2801, 0.094, 0.7442], ["O", "4e", 0.0162, 0.5935, 0.6658], ["O", "4e", 0.1369, 0.2102, 0.5687], ["O", "4e", 0.3452, 0.6396, 0.4526]], "relaxed_in": "r²SCAN+rVV10", "starting_structure": "a measured one from the Crystallography Open Database"}, "ground_state": {"method": "r²SCAN+rVV10", "program": "our DFT code", "energy_above_hull_meV_per_atom": 0, "magnetic_order": "none"}, "notes_on_the_results": {"notes": ["VASP then ran HSE06 on five of the defect's structures and on the perfect cell, with the atoms held. Those are the states that were stable in r²SCAN or might become so, and the hybrid hasn't tested any other charge. The valence-band top is the perfect cell's highest level, moved by r²SCAN's step from its k-point to the true top, and the gap of 4.5 eV is HSE06's by our DFT code. These values leave out spin–orbit coupling, which narrows the ground state's gap by 0.03 eV.", "As the Fermi level rises through the gap, the defect's charge goes from +1 to −1, then −3. (+1/−1) lies 2.69 eV above the valence-band top and 1.81 eV below the conduction-band bottom. It takes more than one electron at once (negative U), and there the charge 0 lies 0.50 eV higher. (−1/−3) lies 3.53 eV above the valence-band top and 0.97 eV below the conduction-band bottom. It takes more than one electron at once (negative U), and there the charge −2 lies 0.22 eV higher.", "Counting from the valence-band top, the study from r²SCAN+rVV10's energies, in the same gap, has (+1/−1) at 2.59 eV; (−1/−3) at 3.38 eV.", "At a charge of +1, it has 3 O at 1.72 Å, where As had 3 O at 1.79 Å. At a charge of −1, it has 3 O at 1.84 to 2.07 Å, where As had 3 O at 1.79 Å, and lies 0.7 Å off the site, and 2 O atoms have moved 0.7 Å off their sites. At a charge of −3, it has 1 O at 1.86 Å, where As had 3 O at 1.79 Å (of which 2 O are now 2.76 to 3.06 Å away), and lies 1.0 Å off the site, and 3 O atoms have moved 0.6 to 0.7 Å off their sites.", "At a charge of +1, HSE06 leaves a force of 0.8 eV/Å, net of any in the perfect cell, on an atom, so that state might gain up to some tenths of an eV by relaxing.", "HSE06 often makes so wide a gap too narrow, by a few tenths of an eV or, in the widest, by over 2 eV, so levels may lie further from one edge or both than is given, and one just inside the true gap may be missed."]}, "run_times": {"this_property": ["Our DFT code, r²SCAN single point (20 atoms, 30 k-points): 13 s on 4 vCPUs (AMD EPYC).", "Our DFT code, r²SCAN single point (20 atoms, 112 k-points): 9 s on 16 vCPUs (AMD EPYC).", "Our DFT code, r²SCAN single point with band energies, 2 runs (20 atoms, 30 k-points): 9 s (bands at 48 k-points) and 10 s (bands at 83 k-points) on 16 vCPUs (AMD EPYC).", "Our DFT code, r²SCAN single point with band energies, 2 runs (20 atoms): 17 s (30 k-points, bands at 20 k-points) and 18 s (72 k-points, bands at 4 k-points) on 4 vCPUs (AMD EPYC).", "Our DFT code, HSE06 single point with band energies (20 atoms, 16 k-points, bands at 3 k-points): 73 s on 16 vCPUs (AMD EPYC).", "Our DFT code, r²SCAN DFPT Γ-point phonons, permittivity and Born charges with their ground state (20 atoms, 30 k-points, further k-points of its own for the field's response): 62 s on 16 vCPUs (AMD EPYC).", "pydefect, finite-size charge corrections, 21 runs: 2 to 3 s each on 4 vCPUs (AMD EPYC), summing to 46 s.", "Its runs, timed or not, include those on the perfect crystal, and the semilocal search for the defect's structures."]}}